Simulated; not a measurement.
{"formula": "AlCrF6", "space_group": "P-31c", "property": "altermagnetism and spin splitting", "method": {"name": "r²SCAN+U (U = 1 eV on Cr)", "program": "dft", "known_error": "Its classing of a given order agreed with a second analysis for all 137 antiferromagnets in our tests, and r²SCAN overstated the largest splitting by 40% in the one metal that we set against photoemission (Yang et al., arXiv:2405.12575)."}, "notes": ["These values belong to the calculated collinear order, which may well not be the real one, and another order would have others.", "In the calculated order, spins are opposed in all of the Cr–Cr pairs at 4.36 Å and in none at 4.73 Å. The real crystal's pattern can be another.", "The remaining notes are on the crystal's structure and ground state.", "In our tests on five chlorides and bromides, the gap in r²SCAN with a U was up to 1.5 eV too narrow. We have tested no fluoride, whose gap may be several eV too narrow.", "r²SCAN+U can choose the wrong magnetic order, or give one to a crystal that really has none."], "caution": "Some of these results are doubtful; see the notes after them.", "structure": {"cell": {"a": 4.729, "c": 8.723}, "sites": [["Al", "2c", "1/3", "2/3", 0.25], ["Cr", "2b", 0, 0, 0], ["F", "12i", 0.0354, 0.3463, 0.1279]], "relaxed_in": "r²SCAN+U (U = 1 eV on Cr)", "starting_structure": "a calculated one from the Alexandria database"}, "values": {"is_altermagnet": true, "largest_spin_moment_within_a_sphere_μB": 2.42, "wave_type": "g", "mean_splitting_in_the_top_1_eV_of_filled_states_eV": 0.009, "mean_splitting_in_the_bottom_1_eV_of_empty_states_eV": 0.002, "largest_splitting_in_those_filled_states_eV": 0.03, "is_clearly_below_other_sorts_of_order": false, "best_other_order_less_best_altermagnet_meV_per_magnetic_atom": 0.1}, "ground_state": {"method": "r²SCAN+U", "program": "dft", "energy_above_hull_meV_per_atom": 26, "magnetic_order": "antiferromagnetic", "kind_of_order_is_decided_in_this_method": false}, "notes_on_the_results": {"notes": ["It is an altermagnet, of g-wave type. No translation or inversion takes one spin's atoms to the other's, but a twofold rotation does. So the two spins' bands are split, with a sign that changes across four surfaces through Γ. Of the orders that were searched, the best that isn't an altermagnet lies within 0.5 meV per Cr of it, which is too close to rank. That compares the best order of each sort on the structure and k-points of the search's rougher runs, and so leaves out what each gains by relaxing. An order that alternates from cell to cell is no altermagnet. For each of the 3 distinct ways to double the cell, the one that is most like this order was also run, with no atom moved from this order's own relaxed structure. The lowest of those, which alternates across the (001) planes, lies within 0.5 meV per Cr of it, which is too close to rank. The energy that is given for the best other order counts the lowest of the doubled cells too.", "The splittings leave out spin–orbit coupling, and are between each band and the same band of the other spin at its k-point. A mean splitting is over a mesh of 1,009 k-points that is skewed to keep off the planes where symmetry allows no splitting. The largest splitting found in the top 1 eV of the filled states is 0.030 eV, between −0.11 and −0.08 eV from the valence top, at a point near k = (0.29, 0.1, 0.05). Bands are paired in order of energy, which understates a splitting where they cross. Here k is in the reciprocal axes of the conventional cell.", "The remaining notes are on the crystal's structure and ground state.", "Another structure of this formula, one from Alexandria in space group R-3, lies 20 meV per atom below the crystal.", "The magnetic order is undecided, since the lowest states are too close to rank with confidence.", "The gap depends on the order: in r²SCAN+U and on the same k-points, another state, with a net moment of 3.0 μB per formula unit, has a gap that is 0.31 eV narrower."]}, "run_times": {"this_property": ["r²SCAN+U single point with band energies, 2 runs (16 atoms, 320 k-points, bands at 252 k-points, spin-polarised): 17 to 19 s each on 16 vCPUs (AMD EPYC).", "r²SCAN+U single point (16 atoms, 144 k-points, spin-polarised): 27 s on 4 vCPUs (Intel Xeon).", "r²SCAN+U single point, 3 runs (32 atoms, 72 k-points, spin-polarised): 7 to 47 s each on 16 vCPUs, summing to 77 s.", "Together these used 32 vCPU-minutes."]}}